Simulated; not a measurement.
{"formula": "CsPbCl3", "space_group": "Pm-3m", "property": "relaxed structure and ground state", "method": {"name": "r²SCAN", "program": "ABINIT 10.8.3", "in_general": "The crystal is relaxed with density functional theory in ABINIT, a plane-wave PAW code, using r²SCAN, a meta-GGA functional, with spin. DFT starts from a learned potential's guess (PET-MAD or PET-OMat) where that lies near the starting structure, and from the starting structure too where the guess goes far. A few collinear magnetic orders are tried wherever a moment survives, and the relaxation keeps the starting symmetry unless such an order lowers it. All this is at 0 K, for perfectly ordered crystals, without zero-point energy, spin–orbit coupling, a Hubbard U or long-range dispersion forces. ABINIT's PAW files are the JTH set, which was made with PBE.", "caveats": ["Spin–orbit coupling, which is left out, may narrow this gap. In our tests on 186 insulators with lead, pooled over methods from PBE and r²SCAN to hybrids and G₀W₀, it took 0.3 eV off the gap in the median, and up to 1.4."]}, "values": {"volume_Å3_per_atom": 36.65, "density_g_per_cm3": 4.05, "formation_energy_eV_per_atom": -1.765, "band_gap_eV": 2.49, "least_direct_gap_eV": 2.49, "magnetic_order": "none"}, "structure": {"cell": {"a": 5.68}, "sites": [["Cs", "1a", 0, 0, 0], ["Pb", "1b", 0.5, 0.5, 0.5], ["Cl", "3c", 0, 0.5, 0.5]], "relaxed_in": "r²SCAN", "starting_structure": "a calculated one from the Materials Project", "before_relaxation": {"space_group": "Pm-3m", "cell": {"a": 5.68}, "sites": [["Cs", "1a", 0, 0, 0], ["Pb", "1b", 0.5, 0.5, 0.5], ["Cl", "3c", 0, 0.5, 0.5]]}}, "notes_on_the_results": {"notes": ["Relaxed CsPbCl₃: space group Pm-3m, 5 atoms in the primitive cell, 36.65 Å³ per atom, 4.05 g/cm³", "Neighbours: Cs has 12 Cl at 4.02 Å [CsCl₁₂ cuboctahedron]. Pb has 6 Cl at 2.84 Å [PbCl₆ octahedron]. Cl has 2 Pb at 2.84 Å (180° apart) and 4 Cs at 4.02 Å.", "Formation energy: −1.765 eV per atom, from bcc Cs (space group Im-3m), fcc Pb (space group Fm-3m) and Cl₂ molecules.", "Magnetism: no moments survive from a start with parallel spins.", "Band gap (r²SCAN): 2.49 eV, direct, at R. Spin–orbit coupling, which is left out, may narrow this gap. In our tests on 186 insulators with lead, pooled over methods from PBE and r²SCAN to hybrids and G₀W₀, it took 0.3 eV off the gap in the median, and up to 1.4."]}, "run_times": {"this_calculation": ["ABINIT, r²SCAN single point (5 atoms, 32 k-points, spin-polarised, light settings): 66 s on 16 vCPUs (AMD EPYC).", "The learned potential PET-OMat, finite-difference Hessian to precondition DFT's relaxation, 2 runs (5 atoms): 9 to 10 s each on 4 vCPUs (AMD EPYC).", "ABINIT, r²SCAN relaxation, 2 runs (5 atoms, 3 steps): 2.6 min (32 k-points) and 3.0 min (108 k-points) on 16 vCPUs (AMD EPYC).", "ABINIT, r²SCAN single point with band energies (5 atoms, 54 k-points, bands at 31 k-points): 70 s on 16 vCPUs (Intel Xeon).", "Together these used 2.1 vCPU-hours."]}}